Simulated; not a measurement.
{"formula": "SrMnAsF", "space_group": "P4/nmm", "property": "surface energy and band edges", "of": {"face": "(0 0 1)", "terminations": ["half a plane of Sr, with 2 F at 1.38 Å beneath it as cut", "half a plane of Sr, with As at 1.67 Å beneath it as cut"]}, "method": {"name": "r²SCAN on a slab", "program": "dft"}, "notes": ["The cut leaves half of one plane on each side, and a face that ends in a whole plane can have very different values.", "The cut breaks 11.7 Sr–As (3.36 Å) and 11.7 Sr–F (2.48 Å) bonds per nm², for the two new faces together.", "The slab's two sides differ, so its energy and stress are their means, and any pair of numbers is in the order of the terminations.", "The slab is bare and stoichiometric. A learned potential (PET-OMat) chose its cut.", "The remaining notes are on the crystal's structure and ground state.", "r²SCAN can choose the wrong magnetic order, or give one to a crystal that really has none."], "caution": "Some of these results are doubtful; see the notes after them.", "structure": {"origin_choice": 2, "cell": {"a": 4.129, "c": 9.104}, "sites": [["Sr", "2c", 0.25, 0.25, 0.3485], ["Mn", "2a", 0.75, 0.25, 0], ["As", "2c", 0.25, 0.25, 0.835], ["F", "2b", 0.75, 0.25, 0.5]], "relaxed_in": "r²SCAN", "starting_structure": "a calculated one from the Open Quantum Materials Database", "slab": {"atoms": 48, "thickness_A": 27.3, "surface_cell": {"a": 5.84, "b": 5.84, "gamma": 90.0}}}, "values": {"mean_surface_energy_J_per_m2": null, "ionisation_energy_eV": null, "electron_affinity_eV": null}, "ground_state": {"method": "r²SCAN", "program": "dft", "energy_above_hull_meV_per_atom": 0, "magnetic_order": "antiferromagnetic"}, "notes_on_the_results": {"notes": ["Those differ slightly, which adds to the error of any difference between the runs, and can by itself fail a check.", "As cut, the slab has an electric field inside, from a polar cut or from charge that passes between its sides, and it wasn't relaxed. Another termination of this face needn't have one. Such a field tilts a slab's levels, and makes its energy depend on its thickness. So its figures are unreliable, and none is given as a value.", "The remaining notes are on the crystal's structure and ground state.", "Without a U, the gap in r²SCAN of a compound with moments on an open d shell can be several times too narrow."], "on_the_method": {"known_error": "None applies, since it gives no value."}}, "run_times": {"this_property": ["The learned potential PET-OMat, first guess at the structure, which DFT may not use (8 atoms): 10 s on 4 vCPUs (AMD EPYC).", "The learned potential PET-OMat, screening and relaxations of candidate slabs, 4 runs (at most 96 atoms): from 35 s (1 face) to 1.7 min (13 faces) on 16 vCPUs (AMD EPYC), summing to 3.8 min.", "r²SCAN relaxation in a fixed cell, 6 runs (spin-polarised, cell with vacuum): from 38 s (24 atoms, 8 k-points, 6 steps) to 3.8 min (72 atoms, 6 k-points, 5 steps) on 16 vCPUs, summing to 8.5 min.", "r²SCAN single point, 12 runs (spin-polarised): from 16 s (8 atoms, 1,568 k-points) to 6.3 min (24 atoms, 196 k-points, cell with vacuum) on 16 vCPUs, summing to 16 min.", "r²SCAN single point, 7 runs (spin-polarised): from 15 s (8 atoms, 75 k-points) to 81 s (24 atoms, 6 k-points, cell with vacuum) on 4 vCPUs (Intel Xeon), summing to 4.0 min.", "r²SCAN single point with band energies, 3 runs (spin-polarised, cell with vacuum): from 83 s (40 atoms, 15 k-points, bands at 21 k-points) to 7.0 min (72 atoms, 8 k-points, bands at 18 k-points) on 16 vCPUs, summing to 13 min.", "r²SCAN single point with band energies (8 atoms, 75 k-points, bands at 1 k-point, spin-polarised): 13 s on 4 vCPUs (Intel Xeon).", "HSE06 single point with band energies (8 atoms, 75 k-points, bands at 1 k-point, spin-polarised): 13 s on 16 vCPUs (AMD EPYC).", "HSE06 single point, 3 runs (spin-polarised, cell with vacuum): from 1.9 min (24 atoms, 6 k-points) to 4.3 min (48 atoms, 3 k-points) on 16 vCPUs, summing to 8.7 min.", "r²SCAN single point, 2 runs (48 atoms, spin-polarised, cell with vacuum): 4.2 min (16 k-points) and 19 min (100 k-points) on 16 vCPUs.", "Together these used 20 vCPU-hours.", "These runs were for 5 cuts of its faces together."]}}